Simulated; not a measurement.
{"formula": "MgMoO4", "space_group": "C2/m", "property": "point defect", "of": {"defect": "C on O's site", "site": ["O", "4i", 0.1995, 0, 0.6453]}, "method": {"name": "r²SCAN supercell at one k-point, searched from several starting structures in PBEsol, corrected for its size, and set against HSE06's band edges", "program": "VASP 6.6.1, with our DFT code for the band edges and the permittivity, and pydefect 0.10.1 for the correction", "known_error": "Twenty-four acceptors' levels were 0.26 eV from measured ones on average, and mostly too deep; formation energies were 0.5 eV off for Schottky and Frenkel pairs, nearly all in halides, and a like calculation of neutral oxygen vacancies was 0.8 eV off."}, "notes": ["The remaining notes are on the crystal's structure and ground state.", "In a wide-gap oxide of Ti, V, Nb, Ta, Mo or W, the gap in r²SCAN is typically 0 to 15% below the measured edge of absorption, by our tests."], "caution": "Some of these results are doubtful; see the notes after them.", "values": {"stable_charges": null, "transition_levels": null, "formation_energy_with_fermi_level_at_valence_band_top_eV": null, "formation_energy_with_fermi_level_in_mid_gap_eV": null}, "structure": {"cell": {"a": 10.289, "b": 9.276, "c": 7.042, "beta": 107.12}, "sites": [["Mg", "4g", 0, 0.1793, 0], ["Mg", "4i", 0.201, 0, 0.3579], ["Mo", "4h", 0, 0.2496, 0.5], ["Mo", "4i", 0.2697, 0, 0.905], ["O", "4i", 0.1407, 0, 0.0392], ["O", "4i", 0.1995, 0, 0.6453], ["O", "8j", 0.0417, 0.1527, 0.3037], ["O", "8j", 0.1343, 0.3441, 0.0282], ["O", "8j", 0.1419, 0.3555, 0.6084]], "relaxed_in": "r²SCAN", "starting_structure": "a measured one from the Crystallography Open Database"}, "ground_state": {"method": "r²SCAN", "program": "our DFT code", "energy_above_hull_meV_per_atom": 0, "magnetic_order": "none"}, "notes_on_the_results": {"notes": ["Charges from +4 to −2 were calculated, in a supercell of 96 atoms whose images lie 10.6 Å apart. There, at one mean-value k-point, away from Γ, VASP relaxed 23 defect structures with PBEsol, and then, with r²SCAN, the best at each charge that the defect held. A relaxation stops, often at its first step in the second functional, once it is predicted to gain under 4 meV more in the first or 8 meV in the second, and that gain is counted. One that runs out of steps may have up to 50 meV left. The size correction (after Kumagai and Oba) uses a static permittivity of 6.8 to 7.3 by axis. Of three sites it is on the one that is lowest at a charge of −2, by 0.46 and 1.05 eV in PBEsol. Its other charges were started only there, and on another site its levels may differ. Of the five sites that O has, only three were calculated.", "The band edges are HSE06's, by our DFT code, 5.2 eV apart. Aligned by the mean electrostatic potential, HSE06's valence-band top lies 0.72 eV below r²SCAN's, and its conduction-band bottom 0.38 eV above r²SCAN's, whose gap is 4.10 eV with the supercell's settings. Unless it is said below, a deep level stays put while those edges move, so its depth changes by that edge's shift.", "The defect's levels aren't settled, since at a charge of +4 the whole cell rearranged. Started from the same rearrangement, the perfect supercell gains nothing that matters in PBEsol, so the rearrangement is the defect's own, and reaches too far for this cell.", "The study goes on without counting those runs of the defect, so none of the numbers below is settled. As the Fermi level rises through the gap, the defect's charge goes from +4 to +3, then +2, then +1, then 0, then −1, then −2. (+4/+3) lies 1.58 eV above the valence-band top and 3.62 eV below the conduction-band bottom. (+3/+2) lies 1.90 eV above the valence-band top and 3.29 eV below the conduction-band bottom. (+2/+1) lies 2.88 eV above the valence-band top and 2.31 eV below the conduction-band bottom. (+1/0) lies 3.56 eV above the valence-band top and 1.63 eV below the conduction-band bottom. (0/−1) lies 3.81 eV above the valence-band top and 1.38 eV below the conduction-band bottom. (−1/−2) lies 3.97 eV above the valence-band top and 1.23 eV below the conduction-band bottom.", "At a charge of −2, it has 1 Mo at 1.84 Å and 1 Mg at 2.22 Å, where O had 1 Mo at 1.76 Å and 1 Mg at 2.03 Å, and lies 0.6 Å off the site. At a charge of −1, with one unpaired electron and 44% of the atoms' spin on one C, it has 1 Mo at 1.92 Å and 1 Mg at 2.31 Å, where O had 1 Mo at 1.76 Å and 1 Mg at 2.03 Å, and lies 0.6 Å off the site. At a charge of 0, it has 1 O at 1.51 Å, where O had 1 Mo at 1.76 Å and 1 Mg at 2.03 Å (of which 1 Mg is now 2.60 Å away and 1 Mo is now 2.00 Å away), and lies 1.0 Å off the site. At a charge of +1, with one unpaired electron and 77% of the atoms' spin on one Mo, it has 1 O at 1.29 Å, where O had 1 Mo at 1.76 Å and 1 Mg at 2.03 Å (of which 1 Mg is now 2.66 Å away and 1 Mo is now 2.03 Å away), and lies 1.1 Å off the site, and one Mo atom has moved 0.9 Å away from the defect's site. At a charge of +2, it has 1 O at 1.23 Å, where O had 1 Mo at 1.76 Å and 1 Mg at 2.03 Å (of which 1 Mg is now 2.91 Å away and 1 Mo is now 2.17 Å away), and lies 1.1 Å off the site, and one Mo atom has moved 1.2 Å away from the defect's site.", "Formation energy, not settled: 4.45 eV with the Fermi level in mid-gap (−4.22 eV at the valence-band top and 3.10 eV at the conduction-band bottom), under the conditions of growth that favour the defect most, with chemical potentials, counted from the elements at 0 K, of −0.13 eV for C and −2.30 eV for O, in equilibrium with solid MgCO₃ from the Materials Project and solid Mg₂Mo₃O₈ from our own calculations. Where the energy is below zero, the defect would form until it had moved the Fermi level.", "At a charge of +1 the defect can capture a hole from the valence-band top, which frees 2.88 eV. Its luminescence isn't settled, since its levels aren't, so these numbers are only for information. The atoms then move, by 4.9 amu^½ Å in mass-weighted distance, and give 1.53 eV to phonons, so the emission peaks at 1.35 eV. Of that relaxation, 0.41 eV is the correction for the cell's size, mostly for the ions' polarisation beyond it. The motion and its forces are only those within the cell. By the forces that set off that motion, the phonons' mean energy is 66 meV, and so the Huang–Rhys factor is 23. That makes the band 0.75 eV wide at half its height in the cold, and 0.81 eV at 300 K. The two states' parabolas cross 0.30 eV up, which is the classical barrier to capture without light. Any error in HSE06's gap passes into these energies.", "At a charge of +4 at least one starting structure didn't settle, or rearranged the whole cell, and is left out.", "These further numbers aren't settled. Another state at a charge of +4 isn't counted, since the whole cell rearranged. If it is counted, then by r²SCAN's own states, at +4, +3, +2, +1, 0, −1 and −2, (+4/+2) lies 2.05 eV above the valence-band top.", "No charge more positive than +4 was calculated, though it may reach one, so a level may be missing, and the formation energy too high. Only the nearest neighbours are listed, so longer bonds may be left out."]}, "run_times": {"this_property": ["Our DFT code, r²SCAN single point (24 atoms, 36 k-points): 21 s on 4 vCPUs (Intel Xeon Platinum 8259CL).", "Our DFT code, HSE06 single point with band energies (24 atoms, 18 k-points, bands at 5 k-points): 87 s on 16 vCPUs (AMD EPYC).", "Our DFT code, r²SCAN single point with band energies (24 atoms, 75 k-points, bands at 4 k-points): 7 s on 16 vCPUs (AMD EPYC).", "Our DFT code, r²SCAN DFPT Γ-point phonons, permittivity and Born charges with their ground state (24 atoms, 36 k-points, further k-points of its own for the field's response): 3.5 min on 4 vCPUs (Intel Xeon Platinum 8375C).", "pydefect, finite-size charge corrections, 28 runs: 2 to 3 s each on 4 vCPUs, summing to 73 s.", "Its runs, timed or not, include those on the perfect crystal, and any on an element, but not those behind its hull of competing phases."]}}